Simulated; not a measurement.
{"formula": "NaYbSiO4", "space_group": "Pnma", "property": "refractive index and optical absorption", "method": {"name": "r²SCAN by independent particles, moved to HSE06's gap, without excitons, local fields, phonons or spin–orbit coupling", "program": "dft", "known_error": "We have no test on compounds of ytterbium, and in our tests on 54 other crystals with direct gaps over 1.2 eV, it missed the refractive index measured below the gap by 3% on average."}, "notes": ["Spin–orbit coupling, which is left out, splits a partly filled f shell, and may change the gap and this spectrum markedly.", "The onsets share the error of HSE06's gap. We have no test on such magnets, and in our tests on 44 magnetic insulators of 3d metals HSE06 missed the measured gap by 0.7 eV on average.", "The remaining notes are on the crystal's structure and ground state.", "r²SCAN binds trivalent Yb too weakly, by about 0.6 eV for each Yb atom beyond its usual error, and divalent YbCl₂ by 0.4, in our tests against measurement. It also puts Yb's filled 4f levels too high, which narrows the gap of a compound of divalent Yb or closes it.", "Beside the open 4f shell of trivalent Ce, Eu or Yb, the gap in r²SCAN usually opens at the 4f levels, and was 4 to 8 times too narrow in our tests on five oxides.", "With spin–orbit coupling a gap in r²SCAN is usually too narrow, so it needn't be nearer the real one than the gap without.", "r²SCAN can choose the wrong magnetic order, or give one to a crystal that really has none."], "caution": "Some of these results are doubtful; see the notes after them.", "values": {"refractive_index_at_long_wavelengths": 1.61, "electronic_permittivity": 2.59, "refractive_index_at_589_nm": 1.62, "refractive_index_at_589_nm_by_polarisation": {"along a": 1.64, "along b": 1.62, "along c": 1.61}, "birefringence_at_long_wavelengths": 0.029, "birefringence_at_589_nm": 0.031, "abbe_number": 76, "onset_of_direct_absorption_at_1_per_μm_eV": 4.96, "onset_above_band_gap_eV": 0.08, "onset_of_direct_absorption_at_10_per_μm_eV": 5.12, "direct_absorption_at_589_nm_per_μm": 0, "efficiency_of_an_ideal_solar_cell_0.5_μm_thick_by_direct_absorption_percent": 0.0}, "structure": {"cell": {"a": 11.03, "b": 6.342, "c": 5.085}, "sites": [["Na", "4a", 0, 0, 0], ["Yb", "4c", 0.2206, 0.25, 0.4992], ["Si", "4c", 0.4006, 0.25, 0.9401], ["O", "4c", 0.0395, 0.25, 0.6655], ["O", "4c", 0.3877, 0.25, 0.2554], ["O", "8d", 0.1714, 0.5501, 0.2984]], "relaxed_in": "r²SCAN", "starting_structure": "a calculated one from the Materials Project"}, "ground_state": {"method": "r²SCAN", "program": "dft", "energy_above_hull_meV_per_atom": 0, "magnetic_order": "ferromagnetic", "kind_of_order_is_decided_in_this_method": false}, "notes_on_the_results": {"notes": ["The shift to HSE06's gap, of 4.03 eV, is probably set by d or f levels. It would then be false for the other transitions, and this spectrum far from the real one.", "Every transition is moved up by 4.03 eV, which makes the least direct gap 4.88 eV, as in HSE06. That is also its band gap.", "The transition across r²SCAN's least direct gap, at Γ, is forbidden or nearly so: its Kane energy 2|p|²/m is under 0.01 eV. No transition at that point up to 3.0 eV higher has a mean Kane energy of 1 eV.", "Some polarisation reaches 1 per μm at 4.94 eV, and at 5.05 eV all of them do, a spread of 0.11 eV. By axis, it is first reached at 5.05 eV along a, 4.94 eV along b and 5.05 eV along c.", "Up to 12 eV, the mean ε₂, smoothed, has peaks of 0.41 at 5.1 eV and 0.49 at 5.9 eV.", "The shift exceeds the gap that it corrects, so the strength of the absorption near the edge is uncertain. Where that absorption is strong, the index is uncertain too, even at long wavelengths. In a magnet one shift for all transitions is crude, and those within an ion's own shell, which colour many such crystals, are missing. r²SCAN misplaces the f levels of Yb, so the transitions from or to them are unreliable.", "The remaining notes are on the crystal's structure and ground state.", "Learned potentials relaxed some other structures of this formula and put them higher, and DFT didn't calculate them, so one may still be lower.", "The magnetic order is undecided, since the lowest states are too close to rank with confidence.", "The gap depends on the order: in r²SCAN and on the same k-points, another state, with opposed spins and no net moment, has a gap that is 0.15 eV wider."]}, "run_times": {"this_property": ["HSE06 single point with band energies (28 atoms, 24 k-points, bands at 4 k-points, spin-polarised): 21 min on 16 vCPUs (AMD EPYC).", "r²SCAN single point with independent-particle optics, 2 runs (28 atoms, 128 k-points, spin-polarised): 2.5 min (1 k-point for the optics, 56 empty bands) and 15 min (99 empty bands) on 16 vCPUs (AMD EPYC).", "Together these used 10 vCPU-hours."]}}